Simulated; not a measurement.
{"formula": "Mn2VGa", "space_group": "Fm-3m", "property": "relaxed structure and formation energy", "method": {"name": "r²SCAN", "program": "dft", "known_error": "On magnetic metals in our tests, it missed measured formation enthalpies by 0.08 eV per atom and volumes by 2% on average."}, "notes": ["A learned potential took the relaxation's first steps, and DFT finished it. No distortion of lower symmetry was looked for, except any that an order of spins or orbitals brings, so the crystal may be unstable against one.", "The hull is built from a list of measured and predicted phases of these elements, in the same method. Most of those were relaxed by a learned potential and then loosely by DFT, which in a few left the potential's cell as it was.", "In our tests the cohesive energies of 22 transition metals missed by 0.4 eV per atom on average, and a compound carries its elements' errors in proportion.", "The states at the Fermi level are averaged over about 0.1 eV.", "Our list of phases has no other structure of this formula, so none was compared.", "r²SCAN can give a metal moments that are too large, or that the real one lacks, and can choose the wrong order.", "r²SCAN's large moments on Mn made several metals' volumes over 5% too large in our tests."], "values": {"formation_energy_eV_per_atom": -0.311, "energy_above_hull_meV_per_atom": 0, "cohesive_energy_eV_per_atom": 3.8, "band_gap_eV": 0.0, "states_at_fermi_level_per_eV_per_atom": 0.49, "unenhanced_sommerfeld_coefficient_mJ_per_K2_per_mol_of_atoms": 1.16, "density_g_per_cm3": 6.91, "volume_Å3_per_atom": 13.85, "magnetic_order": "ferrimagnetic", "kind_of_order_is_decided_in_this_method": true, "net_moment_μB_per_formula_unit": 4.44, "dimensions_of_bonding": 3, "is_polar": false, "nearest_neighbours_Å": {"Mn–Ga": 2.62, "Mn–V": 2.62}, "neighbours": {"Mn": "4 Ga at 2.62 Å, 4 V at 2.62 Å and 6 Mn at 3.03 Å", "V": "8 Mn at 2.62 Å and 6 Ga at 3.03 Å", "Ga": "8 Mn at 2.62 Å and 6 V at 3.03 Å"}, "lowest_mixture_of_other_formulas": [{"formula": "V2Mn3Ga", "space_group": "Cmmm", "share_of_atoms": 0.75, "formation_energy_eV_per_atom": -0.28, "structure_is_from": "Alexandria"}, {"formula": "MnGa", "space_group": "P4/mmm", "share_of_atoms": 0.25, "formation_energy_eV_per_atom": -0.236, "structure_is_from": "the Materials Project"}], "energy_above_that_mixture_meV_per_atom": -42}, "measured": ["The measured magnetic order is ferrimagnetic, with the Mn moments opposite to those of V, by neutron diffraction (Midhunlal et al., arXiv:2001.00707, 2020).", "The measured net moment is 1.88 μB per formula unit, at 5 K, on a polycrystal (Ramesh Kumar et al., Journal of Magnetism and Magnetic Materials, 2008).", "The measured ordered moment of its Mn atoms is 1.28 μB, with roughly 8% anti-site disorder, at 6 K, by neutron diffraction (Ramesh Kumar et al., Journal of Physics: Condensed Matter, 2012).", "The measured ordered moment of its V atoms is 0.7 μB, with roughly 8% anti-site disorder, at 6 K, by neutron diffraction (Ramesh Kumar et al., Journal of Physics: Condensed Matter, 2012).", "The measured Curie temperature is 783 K, on a polycrystal (Ramesh Kumar et al., Journal of Magnetism and Magnetic Materials, 2008).", "A real order can be non-collinear, or repeat over a longer distance than any of the few arrangements that are calculated.", "A measured moment includes the orbital part, which a calculation without spin–orbit coupling leaves out.", "An ordered moment that is measured by neutrons includes the orbital part, and in an antiferromagnet is lowered by zero-point fluctuations of the spins, while a calculated one is the spin within a sphere.", "Measured: saturation moment per atom 0.415 μB (L2_1).", "Measured: saturation moment per atom 0.47 μB (polycrystal, 5 K, magnetometry).", "Measured: volume 14.15 Å³/atom (diffraction)."], "structure": {"cell": {"a": 6.052}, "sites": [["Mn", "8c", 0.25, 0.25, 0.25], ["V", "4a", 0, 0, 0], ["Ga", "4b", 0.5, 0.5, 0.5]], "relaxed_in": "r²SCAN", "before_relaxation": {"source": "a calculated one from the Materials Project", "space_group": "Fm-3m", "cell": {"a": 6.058}, "sites": [["Mn", "8c", 0.25, 0.25, 0.25], ["V", "4a", 0, 0, 0], ["Ga", "4b", 0.5, 0.5, 0.5]]}}, "notes_on_the_results": {"notes": ["The formation energy is relative to antiferromagnetic δ-Mn (lower in r²SCAN than its usual form), bcc V and α-Ga.", "The relaxed crystal is itself among the listed phases, one from the Materials Project, and the Materials Project or the COD lists a sample in its space group."]}, "run_times": {"relaxation_and_ground_state": ["r²SCAN single point, 11 runs (spin-polarised): from 3 s (4 atoms, 9×9×9 k-mesh, light settings) to 2.7 min (8 atoms, 512 k-points, light settings) on 4 vCPUs, summing to 6.5 min.", "r²SCAN relaxation (4 atoms, 9×9×9 k-mesh, spin-polarised, 8 steps): 48 s on 4 vCPUs (Intel Xeon).", "r²SCAN relaxation, 2 runs (spin-polarised): 20 s (8 atoms, 392 k-points, 7 steps) and 23 s (4 atoms, 16×16×16 k-mesh, 4 steps) on 16 vCPUs (AMD EPYC).", "r²SCAN single point with band energies (4 atoms, 16×16×16 k-mesh, bands at 132 k-points, spin-polarised): 35 s on 4 vCPUs (Intel Xeon).", "Together these used 43 vCPU-minutes."]}}